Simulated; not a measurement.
{"formula": "SrCa2LaPt", "space_group": "P4/mmm", "property": "Bader charges", "method": {"name": "r²SCAN, with Bader's analysis of the density", "program": "our DFT code", "known_error": "In our tests on over 100 crystals, our DFT code's and VASP's mean charges of an element differed by 0.01 e in the median, and by about 0.3 e at most, in perchlorates, where our DFT code's match a calculation with all the electrons."}, "notes": ["A Bader charge is not an oxidation state: in a salt it's usually smaller, and in an alloy it also counts how the atoms share the space.", "Our own script averages the atoms' charges, and gives any maximum of the density on a bond between two like atoms of a non-metal or metalloid to those atoms.", "Electrons between the atoms, as in an electride, count as an atom's unless the density has a maximum there.", "The values leave out spin–orbit coupling."], "values": {"mean_charges_e": {"Sr": 0.68, "Ca": 1.17, "La": 0.04, "Pt": -3.06}, "mean_basin_volumes_Å3": {"Sr": 37.9, "Ca": 20.8, "La": 52.7, "Pt": 59.4}}, "structure": {"cell": {"a": 5.842, "c": 5.613}, "sites": [["Sr", "1a", 0, 0, 0], ["Ca", "2e", 0, 0.5, 0.5], ["La", "1c", 0.5, 0.5, 0], ["Pt", "1d", 0.5, 0.5, 0.5]], "relaxed_in": "r²SCAN", "starting_structure": "a calculated one from the Alexandria database"}, "ground_state": {"method": "r²SCAN", "program": "our DFT code", "energy_above_hull_meV_per_atom": 32, "magnetic_order": "none"}, "run_times": {"this_property": ["Our DFT code, r²SCAN single point with Bader charges (5 atoms, 432 k-points): 14 s on 4 vCPUs (AMD EPYC)."]}}